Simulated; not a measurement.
{"formula": "Pd4PtSn", "space_group": "Cmmm", "property": "Mössbauer parameters", "of": {"nucleus": "119Sn"}, "method": {"name": "r²SCAN", "program": "dft", "known_error": "In our tests its isomer shifts missed 27 measured ones by 0.12 mm/s on average, and its splittings were typically a quarter off, and too large for tin(II)."}, "notes": ["The parameters are for atoms at rest. Velocities are for the γ ray of 23.87 keV. The splitting has the sign of eQVzz, for the excited level's tabulated quadrupole moment Q of −132 mb (Stone, IAEA, INDC(NDS)-0833, 2021).", "The isomer shift is against CaSnO₃ or SnO₂, from the density at the nucleus by a straight line that is fitted to the measured shifts of 27 sites. How well it ranks similar crystals hasn't been tested.", "Spin–orbit coupling is left out, which can move the gradients at and beside Pt and Sn. In our tests it moved some heavy elements' by next to nothing, and Bi's in Bi₂Se₃ by over half."], "values": {"sites": {"Sn": {"isomer_shift_mm_per_s": 1.43, "quadrupole_splitting_mm_per_s": 0.28, "Vzz_1e21_V_per_m2": -3.36, "asymmetry": 0.18, "Vzz_axis": "along b"}}}, "structure": {"cell": {"a": 4.062, "b": 11.422, "c": 4.062}, "sites": [["Pd", "4i", 0, 0.3328, 0], ["Pd", "4j", 0, 0.1661, 0.5], ["Pt", "2a", 0, 0, 0], ["Sn", "2c", 0.5, 0, 0.5]], "relaxed_in": "r²SCAN", "starting_structure": "a calculated one from the Alexandria database"}, "ground_state": {"method": "r²SCAN", "program": "dft", "energy_above_hull_meV_per_atom": 33, "magnetic_order": "none"}, "notes_on_the_results": {"notes": ["By Löwdin's projections, Sn's valence shell holds 1.35 s and 2.54 p electrons, of which the p orbital along the axis of Vzz holds 0.87 electrons, and the two across it 0.83 each on average. These counts move charge from anions to cations, so they compare only between sites with like neighbours, and to about 0.03 electron. In our tests an imbalance of under 0.2 electron followed the gradient poorly. In a few test crystals an s electron was worth about +3.6 mm/s of shift, and a p electron −0.4."]}, "run_times": {"this_property": ["r²SCAN single point with electric field gradients (6 atoms, 4,200 k-points): 20 s on 16 vCPUs (AMD EPYC).", "r²SCAN single point with electric field gradients (6 atoms, 1,944 k-points): 40 s on 4 vCPUs (AMD EPYC).", "r²SCAN single point (6 atoms, 900 k-points): 29 s on 4 vCPUs (AMD EPYC).", "Together these used 9.9 vCPU-minutes."]}}